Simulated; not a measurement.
{"formula": "Ba2ScWO6", "space_group": "R-3m", "property": "electronic permittivity and Born charges", "method": {"name": "HSE06 perturbation theory, with the ions held, on the structure from r²SCAN+U (U = 3 eV on W), in its magnetic order and averaged over that order's domains", "program": "dft", "known_error": "In our tests of HSE06 on 15 magnetic insulators, beside four in which it gave no value or didn't finish, the electronic permittivity was typically 6% from the measured one, and no crystal's mean error was much over 10%, except in two compounds of Eu, whose values were 20 and 51% too high, but no tested crystal had a moment on a 4d or 5d metal."}, "notes": ["The indices and the reflectance, at normal incidence, hold well below the gap and above the vibrations, and the polarisability is by Clausius and Mossotti's relation. A single permittivity is a mean over directions, and the single index and the reflectance follow from the mean electronic permittivity. The principal indices are listed lowest first, and the birefringence is their spread.", "Tensors have x along a and y in the plane of a and b, and a Born tensor is that of the atom at its site's listed position, with a row for each direction of the field.", "The structure's stability wasn't tested in HSE06.", "The values leave out spin–orbit coupling.", "The remaining notes are on the crystal's structure and ground state.", "The gap in r²SCAN+U may be too narrow, but a U on Mo or W can also open a gap in a crystal that is really a metal.", "The magnetic orders were compared without spin–orbit coupling, which is strong on W, and can change which is lowest.", "r²SCAN+U can choose the wrong magnetic order, or give one to a crystal that really has none.", "A U can give moments to a compound with one d electron that really has none, as it does the metal SrVO₃, and VO₂, whose ions really pair.", "With a U, an order of the d orbitals can distort a crystal far more than it really does."], "caution": "Some of these results are doubtful; see the notes after them.", "values": {"electronic_permittivity": 5.95, "refractive_index": 2.44, "principal_refractive_indices": [2.408, 2.408, 2.5], "birefringence": 0.092, "reflectance_below_the_gap": 0.175, "electronic_polarisability_Å3_per_formula_unit": 20.5, "electronic_permittivity_tensor": [[5.8, 0, 0], [0, 5.8, 0], [0, 0, 6.25]], "born_charges_e": [{"site": "Ba", "mean": 2.78, "tensor": [[2.7, 0, 0], [0, 2.7, 0], [0, 0, 2.93]]}, {"site": "Sc", "mean": 5.06, "tensor": [[4.99, 0, 0], [0, 4.99, 0], [0, 0, 5.19]]}, {"site": "W", "mean": 6.17, "tensor": [[6.3, 0, 0], [0, 6.3, 0], [0, 0, 5.92]]}, {"site": "O", "mean": -2.8, "tensor": [[-3.17, 0.68, -1.14], [0.68, -2.39, 0.66], [-1.21, 0.7, -2.83]]}]}, "structure": {"cell": {"a": 5.835, "c": 14.033}, "sites": [["Ba", "6c", 0, 0, 0.2511], ["Sc", "3a", 0, 0, 0], ["W", "3b", 0, 0, 0.5], ["O", "18h", 0.1625, 0.8375, 0.5793]], "relaxed_in": "r²SCAN+U (U = 3 eV on W)", "starting_structure": "a calculated one, made by putting other elements into a structure from the Materials Project or the Crystallography Open Database and relaxing it with the learned potential PET-OMat"}, "ground_state": {"method": "r²SCAN+U", "program": "dft", "energy_above_hull_meV_per_atom": 14, "magnetic_order": "antiferromagnetic"}, "notes_on_the_results": {"notes": ["Where the gap without exact exchange is narrow or closed, as it is here, HSE06's electronic permittivity can be far off.", "The remaining notes are on the crystal's structure and ground state.", "The crystal's relaxation began in space group I4/mmm with 10 atoms in the primitive cell, and didn't keep that symmetry.", "The lowest calculated mixture of competing phases rests on the fitted energy of W, with which that metal's compounds are usually off by 0.1 eV for each of its atoms, and seldom by over 0.3. Alloys and other metal-rich compounds of W are left out in r²SCAN+U, and one of them might lower the mixture."]}, "run_times": {"this_property": ["HSE06 single point (20 atoms, 32 k-points, spin-polarised): 21 min on 16 vCPUs (AMD EPYC).", "HSE06 DFPT permittivity and Born charges with their ground state (20 atoms, 32 k-points, further k-points of its own for the field's response, spin-polarised): 25 min on 32 vCPUs (AMD EPYC).", "Together these used 19 vCPU-hours."]}}